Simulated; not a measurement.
{"formula": "Fr2PdH4", "space_group": "P4_2/mnm", "property": "band gap", "method": {"name": "HSE06, without phonons or spin–orbit coupling, but for the values that name the coupling", "program": "dft", "known_error": "In our tests on nine compounds of Pd, Pt or Ir without moments, none an oxide, fluoride or chloride, HSE06 missed the measured gap by 0.3 eV on average, either way."}, "notes": ["The change that spin–orbit coupling makes to the gap is from HSE06 made self-consistent with it.", "The remaining notes are on the crystal's structure and ground state.", "Nearly all the compounds of Fr from which the hull is built are copies of like elements' compounds, so a missing competing phase is likelier than usual."], "structure": {"cell": {"a": 6.254, "c": 8.87}, "sites": [["Fr", "4d", 0, 0.5, 0.25], ["Pd", "2a", 0, 0, 0], ["H", "4e", 0, 0, 0.1857], ["H", "4f", 0.1864, 0.1864, 0]], "relaxed_in": "r²SCAN+rVV10", "starting_structure": "a guess, made by putting other elements into another crystal's structure, with its cell estimated from like compounds, by learned potentials and a fit to DFT's volumes"}, "values": {"band_gap_eV": 4.25, "gap_type": "direct", "valence_top_at": "Γ", "conduction_bottom_at": "Γ", "least_direct_gap_eV": 4.25, "band_gap_with_spin_orbit_eV": 4.22, "least_direct_gap_with_spin_orbit_eV": 4.22}, "ground_state": {"method": "r²SCAN+rVV10", "program": "dft", "energy_above_hull_meV_per_atom": 0, "band_gap_eV": 3.18, "band_gap_with_spin_orbit_eV": 3.14, "magnetic_order": "none"}, "notes_on_the_results": {"notes": ["The valence bands are as high at A, to within 0.01 eV."]}, "run_times": {"this_property": ["HSE06 single point with band energies, 2 runs (14 atoms): 13 s (18 k-points, bands at 1 k-point) and 21 s (3×3×3 k-mesh, bands at 6 k-points) on 16 vCPUs (Intel Xeon).", "HSE06+SOC single point with band energies (14 atoms, 18 k-points, bands at 1 k-point): 9.5 min on 32 vCPUs (Intel Xeon).", "Together these used 5.2 vCPU-hours."]}}